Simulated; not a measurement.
{"material": "amorphous Al₀.₈Sc₀.₂O₁.₅ on Si", "family": "amorphous insulators on silicon, germanium and other cubic channels", "design": {"channel": "Si", "host": "Al", "guest": "Sc", "share": 0.2, "nitrogen": 0}, "what": "one periodic stack of amorphous Al₀.₈Sc₀.₂O₁.₅ and Si(001), with two interfaces", "formula": "Al43Sc11O97Si88", "method": "A stack is periodic, with two abrupt interfaces on Si(001), and has no native oxide, interlayer, hydrogen or fixed charge. The insulator has just enough extra anions to take the electrons of the faces' cut bonds. The insulator was melted and quenched between the faces by the learned potential PET-MAD, with every mass set to 25 u, under restraints that keep the channel whole, its back bonds free of anions, the anions apart and the film unpolarised. Then r²SCAN relaxed it for up to about eight steps at one k-point, with the channel's inner planes held, and lined up the two sides by the potentials at their atoms. The insulator's edges are medians over 6 cells of the glass alone, which PET-MAD quenched and r²SCAN relaxed. They are from PBE0 with 1/ε∞ of exact exchange, in one snapshot of PET-MAD's zero-point and 300 K vibrations. The channel's edges are HSE06's at r²SCAN's lattice, with the valence edge raised as spin–orbit coupling raises r²SCAN's. The code is our DFT code, but for the channel's lattice and spin–orbit shift and the glass's ε∞, which are VASP's.", "check_against_measurements": {"summary": "This method failed its check, against internal photoemission from one group on 12 channels and photoemission from seven groups on silicon. Between channels, a change in the insulator's conduction edge over the channel's valence edge was 0.68 eV off (root mean square), where 0.5 was allowed and predicting no change gives 0.70. A change of insulator was 0.69 eV off for electrons, against 0.64, and 0.87 for holes, against 0.92. Without silica, both were about twice as far off as predicting no change. Against internal photoemission, the conduction edges of insulators other than silica lay 0.5 eV too low on silicon, on average, and 0.5 eV too high on germanium. Barriers for holes were 0.7 eV too high on average, and Al₂O₃'s and HfO₂'s on silicon 0.9 to 2.3 eV too high. Nine of the alloy channels weren't compared, SiGe among them. The channel's gap, which the barrier for electrons subtracts, is unchecked, as are the density, the permittivity and the bonds.", "properties": {}}, "caveats": ["The potential feels no long-range field, and it sets where the ions near the interface end up, and so the interface's dipole. Melting eight pairs again in r²SCAN moved their mean barriers by up to 0.7 eV, and the standard errors leave that out.", "A stack has a gap if r²SCAN gives it over 0.3 eV at its one k-point. The others are averaged in, and the mean is unsound if they are the majority.", "By our own rule, a cell is partly crystallised if its cations' strongest Bragg peak is over half a perfect crystal's. Glassy ones have 0.15 to 0.4 of it, and some lie between.", "The hybrid's gaps of these glasses can miss those of real films by about 2 eV either way. Silica's is 9.9 eV against a measured 8.9 (Afanas'ev and Stesmans, 2000)."], "why_null": "On silicon, melts by this potential put the conduction edges of Al₂O₃, AlN and ZrO₂ 0.9 to 1.7 eV below those from internal photoemission, so such melts' barriers are left null where the cations are mostly Al or mostly Zr.", "against_photoemission": "This very pair wasn't compared. In the check's Al₂O₃ on Si, the insulator's conduction edge over the channel's valence edge is 1.37 eV below the median of 4 series of measurements (whose values span 0.6 eV), and the barrier for holes is 1.87 eV above the median of 6 series of measurements (whose values span 1.0 eV). This design may miss by another amount.", "this_stack": {"electron_barrier_ev": null, "hole_barrier_ev": null, "r2scan_gap_at_one_k_point_ev": 0.81}, "mean_of_all_stacks": {"electron_barrier_ev": null, "hole_barrier_ev": null, "percent_with_a_gap": 70.0}, "partly_crystallised": false, "strongest_bragg_peak_of_the_cations": 0.177, "mean_atom_of_the_channel_faces": {"bonds_to_insulator_anions": 2.062, "bonds_to_insulator_cations": 0.0, "bonds_along_the_face": 0.0, "share_with_under_four_bonds": 0.0}, "largest_force_left_ev_angstrom": 0.073, "quench_ps": 14.1, "structure_from_learned_potential": {"lattice_angstrom": [[10.88, 0.0, 0.0], [0.0, 10.88, 0.0], [0.0, 0.0, 30.969]], "sites_fractional": [["Si", 0.985, 0.9803, 0.4373], ["Si", 0.2792, 0.2702, 0.4416], ["Si", 0.9668, 0.4768, 0.4467], ["Si", 0.2653, 0.7688, 0.4433], ["Si", 0.4745, 0.9794, 0.4451], ["Si", 0.7661, 0.2606, 0.4388], ["Si", 0.4791, 0.4828, 0.432], ["Si", 0.7876, 0.7608, 0.4397], ["Si", 0.1217, 0.3742, 0.4022], ["Si", 0.3776, 0.1225, 0.3973], ["Si", 0.1291, 0.8735, 0.3958], ["Si", 0.3659, 0.6281, 0.3948], ["Si", 0.6265, 0.3702, 0.3939], ["Si", 0.8749, 0.1221, 0.3946], ["Si", 0.6263, 0.8717, 0.4021], ["Si", 0.8808, 0.6171, 0.395], ["Si", 0.0024, 0.2507, 0.3532], ["Si", 0.2509, 0.0011, 0.3521], ["Si", 0.0032, 0.7484, 0.3519], ["Si", 0.2418, 0.4979, 0.3531], ["Si", 0.4999, 0.2461, 0.3513], ["Si", 0.7451, 0.9968, 0.3531], ["Si", 0.5013, 0.7511, 0.3535], ["Si", 0.7494, 0.4994, 0.3511], ["Si", 0.125, 0.125, 0.3074], ["Si", 0.375, 0.375, 0.3074], ["Si", 0.125, 0.625, 0.3074], ["Si", 0.375, 0.875, 0.3074], ["Si", 0.625, 0.125, 0.3074], ["Si", 0.875, 0.375, 0.3074], ["Si", 0.625, 0.625, 0.3074], ["Si", 0.875, 0.875, 0.3074], ["Si", 0.0, 0.0, 0.2635], ["Si", 0.25, 0.25, 0.2635], ["Si", 0.0, 0.5, 0.2635], ["Si", 0.25, 0.75, 0.2635], ["Si", 0.5, 0.0, 0.2635], ["Si", 0.75, 0.25, 0.2635], ["Si", 0.5, 0.5, 0.2635], ["Si", 0.75, 0.75, 0.2635], ["Si", 0.125, 0.375, 0.2196], ["Si", 0.375, 0.125, 0.2196], ["Si", 0.125, 0.875, 0.2196], ["Si", 0.375, 0.625, 0.2196], ["Si", 0.625, 0.375, 0.2196], ["Si", 0.875, 0.125, 0.2196], ["Si", 0.625, 0.875, 0.2196], ["Si", 0.875, 0.625, 0.2196], ["Si", 0.0, 0.25, 0.1757], ["Si", 0.25, 0.0, 0.1757], ["Si", 0.0, 0.75, 0.1757], ["Si", 0.25, 0.5, 0.1757], ["Si", 0.5, 0.25, 0.1757], ["Si", 0.75, 0.0, 0.1757], ["Si", 0.5, 0.75, 0.1757], ["Si", 0.75, 0.5, 0.1757], ["Si", 0.125, 0.125, 0.1317], ["Si", 0.375, 0.375, 0.1317], ["Si", 0.125, 0.625, 0.1317], ["Si", 0.375, 0.875, 0.1317], ["Si", 0.625, 0.125, 0.1317], ["Si", 0.875, 0.375, 0.1317], ["Si", 0.625, 0.625, 0.1317], ["Si", 0.875, 0.875, 0.1317], ["Si", 0.9993, 0.0076, 0.0865], ["Si", 0.2505, 0.2509, 0.0861], ["Si", 0.0031, 0.5007, 0.0883], ["Si", 0.2553, 0.7451, 0.0861], ["Si", 0.5016, 0.0015, 0.0863], ["Si", 0.7629, 0.2404, 0.0892], ["Si", 0.4992, 0.5023, 0.0854], ["Si", 0.7515, 0.7481, 0.0872], ["Si", 0.1224, 0.377, 0.043], ["Si", 0.3866, 0.1391, 0.0414], ["Si", 0.1365, 0.8877, 0.0471], ["Si", 0.3752, 0.6232, 0.0356], ["Si", 0.6454, 0.3752, 0.0505], ["Si", 0.8813, 0.1295, 0.0365], ["Si", 0.6347, 0.8782, 0.0426], ["Si", 0.8871, 0.6308, 0.0445], ["Si", 0.981, 0.2895, 0.9925], ["Si", 0.2773, 0.9928, 0.0013], ["Si", 0.989, 0.7899, 0.0058], ["Si", 0.2351, 0.4911, 0.9929], ["Si", 0.5592, 0.2315, 0.0042], ["Si", 0.7514, 0.0011, 0.9932], ["Si", 0.4887, 0.7843, 0.9971], ["Si", 0.7746, 0.4876, 0.004], ["O", 0.4207, 0.7126, 0.8415], ["O", 0.0694, 0.6097, 0.5807], ["Al", 0.4386, 0.5945, 0.7948], ["Al", 0.7024, 0.845, 0.5499], ["Al", 0.5888, 0.9555, 0.666], ["O", 0.7147, 0.1954, 0.4817], ["O", 0.5065, 0.0879, 0.6431], ["Al", 0.589, 0.3355, 0.7685], ["O", 0.0718, 0.2256, 0.6769], ["Al", 0.5997, 0.3988, 0.5683], ["Al", 0.234, 0.9147, 0.9119], ["O", 0.5731, 0.7335, 0.6205], ["O", 0.3686, 0.1285, 0.5665], ["O", 0.5748, 0.7476, 0.5337], ["Al", 0.4393, 0.882, 0.8399], ["O", 0.0419, 0.7662, 0.9568], ["O", 0.4824, 0.8587, 0.6966], ["O", 0.5952, 0.9094, 0.8586], ["O", 0.3279, 0.6163, 0.7533], ["Al", 0.0828, 0.6318, 0.6455], ["O", 0.3554, 0.6245, 0.5749], ["Al", 0.4513, 0.4095, 0.936], ["Al", 0.4674, 0.7418, 0.5762], ["Sc", 0.2081, 0.7363, 0.5523], ["O", 0.225, 0.021, 0.9531], ["O", 0.3135, 0.3989, 0.9621], ["Al", 0.6414, 0.3539, 0.8657], ["O", 0.6934, 0.5015, 0.884], ["Sc", 0.3595, 0.4596, 0.6053], ["O", 0.4465, 0.3671, 0.5535], ["O", 0.8058, 0.9481, 0.5268], ["O", 0.3263, 0.9758, 0.867], ["O", 0.8886, 0.8839, 0.85], ["Sc", 0.8848, 0.4693, 0.8843], ["O", 0.798, 0.3021, 0.8659], ["O", 0.75, 0.8841, 0.6595], ["O", 0.5339, 0.5495, 0.4739], ["Sc", 0.7132, 0.111, 0.5366], ["O", 0.7391, 0.7431, 0.9059], ["O", 0.047, 0.2522, 0.9473], ["O", 0.0321, 0.9677, 0.6632], ["Al", 0.7399, 0.907, 0.8216], ["O", 0.1463, 0.472, 0.6405], ["Al", 0.451, 0.9934, 0.5466], ["O", 0.2144, 0.588, 0.8762], ["O", 0.4104, 0.9238, 0.7838], ["O", 0.7985, 0.7379, 0.5791], ["Al", 0.1218, 0.6654, 0.9198], ["O", 0.6666, 0.9294, 0.7693], ["O", 0.8918, 0.5327, 0.8241], ["Al", 0.0849, 0.4451, 0.5852], ["O", 0.5552, 0.3228, 0.9635], ["O", 0.9298, 0.8101, 0.723], ["Al", 0.9383, 0.4647, 0.7732], ["O", 0.0331, 0.0353, 0.4828], ["O", 0.9368, 0.3004, 0.7769], ["Sc", 0.8993, 0.2616, 0.7101], ["Sc", 0.3211, 0.727, 0.695], ["Al", 0.8362, 0.2728, 0.5991], ["O", 0.4888, 0.3449, 0.8863], ["O", 0.9702, 0.659, 0.8882], ["O", 0.8746, 0.0704, 0.7207], ["O", 0.1027, 0.501, 0.7868], ["O", 0.8886, 0.1417, 0.5712], ["Al", 0.3973, 0.3024, 0.8416], ["Sc", 0.881, 0.5777, 0.5462], ["O", 0.7435, 0.9716, 0.9378], ["O", 0.9282, 0.4051, 0.5843], ["Al", 0.1857, 0.3389, 0.6706], ["O", 0.7933, 0.0712, 0.8082], ["O", 0.706, 0.6076, 0.6709], ["Al", 0.9085, 0.6974, 0.8343], ["O", 0.5413, 0.7787, 0.9455], ["Sc", 0.9036, 0.8381, 0.9196], ["Al", 0.556, 0.592, 0.6494], ["Al", 0.3616, 0.1324, 0.6238], ["O", 0.8644, 0.3677, 0.453], ["Al", 0.3207, 0.271, 0.5387], ["Al", 0.6336, 0.6184, 0.5067], ["Al", 0.533, 0.8598, 0.7512], ["O", 0.0641, 0.39, 0.8687], ["O", 0.7888, 0.2651, 0.6551], ["O", 0.4763, 0.2857, 0.7302], ["Al", 0.8891, 0.9325, 0.6911], ["O", 0.0913, 0.8886, 0.8874], ["O", 0.3388, 0.4514, 0.8197], ["Al", 0.0483, 0.9025, 0.834], ["O", 0.8799, 0.8839, 0.9877], ["Al", 0.176, 0.4764, 0.8385], ["Al", 0.1403, 0.0813, 0.6824], ["Al", 0.1191, 0.2594, 0.8979], ["Al", 0.1426, 0.9055, 0.6253], ["O", 0.6368, 0.0626, 0.7059], ["Al", 0.7352, 0.0783, 0.753], ["O", 0.3708, 0.8728, 0.4534], ["O", 0.9793, 0.5336, 0.4955], ["O", 0.4013, 0.587, 0.6653], ["O", 0.3178, 0.2803, 0.6437], ["O", 0.2132, 0.7273, 0.4904], ["Al", 0.6408, 0.8704, 0.9137], ["O", 0.1923, 0.7575, 0.6414], ["O", 0.7578, 0.7364, 0.814], ["O", 0.8913, 0.8653, 0.4481], ["O", 0.1253, 0.6328, 0.7094], ["O", 0.5033, 0.0279, 0.4943], ["O", 0.6025, 0.97, 0.5694], ["O", 0.2354, 0.3698, 0.7243], ["O", 0.2033, 0.8524, 0.7312], ["Sc", 0.611, 0.2244, 0.6797], ["O", 0.5823, 0.4957, 0.7858], ["O", 0.2716, 0.2396, 0.8765], ["O", 0.5482, 0.7075, 0.7676], ["Al", 0.2022, 0.5206, 0.7433], ["O", 0.8742, 0.3949, 0.9771], ["O", 0.7656, 0.6943, 0.488], ["Sc", 0.9751, 0.003, 0.5403], ["O", 0.6941, 0.5635, 0.9699], ["O", 0.3815, 0.3793, 0.4487], ["O", 0.2131, 0.3667, 0.5672], ["O", 0.2574, 0.2242, 0.4907], ["O", 0.1586, 0.9934, 0.8046], ["O", 0.8111, 0.5713, 0.7503], ["O", 0.2748, 0.7609, 0.921], ["O", 0.0388, 0.762, 0.8014], ["O", 0.949, 0.4441, 0.71], ["Al", 0.2285, 0.1085, 0.842], ["O", 0.6398, 0.1129, 0.9901], ["Sc", 0.9078, 0.2009, 0.8297], ["Al", 0.8511, 0.5694, 0.6956], ["O", 0.1382, 0.556, 0.961], ["Al", 0.7645, 0.7317, 0.6348], ["O", 0.473, 0.5675, 0.9183], ["O", 0.3845, 0.8903, 0.9924], ["O", 0.5616, 0.2768, 0.8195], ["O", 0.7111, 0.2573, 0.741], ["O", 0.6871, 0.2675, 0.575], ["Al", 0.6874, 0.6274, 0.7807], ["Al", 0.6378, 0.6169, 0.9216], ["O", 0.0683, 0.1408, 0.8599], ["O", 0.5524, 0.4525, 0.6206], ["O", 0.6951, 0.512, 0.5441], ["O", 0.3659, 0.8651, 0.5658], ["Al", 0.3583, 0.6526, 0.8911], ["O", 0.0971, 0.8896, 0.5722], ["O", 0.3205, 0.1961, 0.8007], ["Al", 0.3255, 0.2427, 0.7458], ["Al", 0.2633, 0.9708, 0.7623], ["Al", 0.0679, 0.765, 0.7436], ["O", 0.2412, 0.0315, 0.64], ["O", 0.2507, 0.1017, 0.7261], ["O", 0.9208, 0.6573, 0.653]]}, "structure_after_r2scan": {"lattice_angstrom": [[10.88, 0.0, 0.0], [0.0, 10.88, 0.0], [0.0, 0.0, 30.969]], "sites_fractional": [["Si", 0.9811, 0.9798, 0.4374], ["Si", 0.2753, 0.2681, 0.4398], ["Si", 0.964, 0.4752, 0.4458], ["Si", 0.264, 0.7704, 0.4417], ["Si", 0.4731, 0.9786, 0.4448], ["Si", 0.763, 0.2617, 0.4373], ["Si", 0.4737, 0.4801, 0.4317], ["Si", 0.7862, 0.7596, 0.4398], ["Si", 0.1194, 0.3741, 0.4019], ["Si", 0.3767, 0.1213, 0.397], ["Si", 0.1272, 0.8758, 0.396], ["Si", 0.3648, 0.6281, 0.3946], ["Si", 0.6237, 0.3716, 0.3938], ["Si", 0.8728, 0.122, 0.3948], ["Si", 0.6255, 0.8713, 0.4028], ["Si", 0.8791, 0.617, 0.3951], ["Si", 0.0009, 0.2502, 0.3528], ["Si", 0.2504, 0.0004, 0.3516], ["Si", 0.0027, 0.7483, 0.3519], ["Si", 0.2411, 0.4977, 0.3527], ["Si", 0.4994, 0.2458, 0.351], ["Si", 0.7447, 0.9962, 0.3529], ["Si", 0.5007, 0.7511, 0.3534], ["Si", 0.7485, 0.4987, 0.3509], ["Si", 0.125, 0.125, 0.3074], ["Si", 0.375, 0.375, 0.3074], ["Si", 0.125, 0.625, 0.3074], ["Si", 0.375, 0.875, 0.3074], ["Si", 0.625, 0.125, 0.3074], ["Si", 0.875, 0.375, 0.3074], ["Si", 0.625, 0.625, 0.3074], ["Si", 0.875, 0.875, 0.3074], ["Si", 0.0, 0.0, 0.2635], ["Si", 0.25, 0.25, 0.2635], ["Si", 0.0, 0.5, 0.2635], ["Si", 0.25, 0.75, 0.2635], ["Si", 0.5, 0.0, 0.2635], ["Si", 0.75, 0.25, 0.2635], ["Si", 0.5, 0.5, 0.2635], ["Si", 0.75, 0.75, 0.2635], ["Si", 0.125, 0.375, 0.2196], ["Si", 0.375, 0.125, 0.2196], ["Si", 0.125, 0.875, 0.2196], ["Si", 0.375, 0.625, 0.2196], ["Si", 0.625, 0.375, 0.2196], ["Si", 0.875, 0.125, 0.2196], ["Si", 0.625, 0.875, 0.2196], ["Si", 0.875, 0.625, 0.2196], ["Si", 0.0, 0.25, 0.1757], ["Si", 0.25, 0.0, 0.1757], ["Si", 0.0, 0.75, 0.1757], ["Si", 0.25, 0.5, 0.1757], ["Si", 0.5, 0.25, 0.1757], ["Si", 0.75, 0.0, 0.1757], ["Si", 0.5, 0.75, 0.1757], ["Si", 0.75, 0.5, 0.1757], ["Si", 0.125, 0.125, 0.1317], ["Si", 0.375, 0.375, 0.1317], ["Si", 0.125, 0.625, 0.1317], ["Si", 0.375, 0.875, 0.1317], ["Si", 0.625, 0.125, 0.1317], ["Si", 0.875, 0.375, 0.1317], ["Si", 0.625, 0.625, 0.1317], ["Si", 0.875, 0.875, 0.1317], ["Si", 0.9977, 0.0076, 0.0864], ["Si", 0.2488, 0.2507, 0.0862], ["Si", 0.0003, 0.5019, 0.0884], ["Si", 0.2531, 0.7456, 0.086], ["Si", 0.4983, 0.0027, 0.0863], ["Si", 0.7596, 0.2429, 0.089], ["Si", 0.4973, 0.5024, 0.0855], ["Si", 0.7487, 0.7497, 0.0875], ["Si", 0.1162, 0.3736, 0.0434], ["Si", 0.381, 0.1375, 0.0403], ["Si", 0.1312, 0.8845, 0.0462], ["Si", 0.3692, 0.6196, 0.0352], ["Si", 0.6388, 0.3743, 0.0498], ["Si", 0.8747, 0.127, 0.0366], ["Si", 0.6274, 0.8762, 0.0426], ["Si", 0.8804, 0.6296, 0.0443], ["Si", 0.9733, 0.2855, 0.9938], ["Si", 0.2702, 0.99, 0.0007], ["Si", 0.9799, 0.7885, 0.0059], ["Si", 0.2255, 0.4887, 0.9937], ["Si", 0.5525, 0.2308, 0.0035], ["Si", 0.7415, 0.9993, 0.9938], ["Si", 0.4793, 0.7818, 0.9982], ["Si", 0.7687, 0.4859, 0.0039], ["O", 0.3993, 0.7072, 0.8406], ["O", 0.0526, 0.6058, 0.5795], ["Al", 0.4171, 0.59, 0.7937], ["Al", 0.6856, 0.8447, 0.5502], ["Al", 0.5695, 0.949, 0.6644], ["O", 0.7077, 0.1971, 0.4803], ["O", 0.4853, 0.0831, 0.6434], ["Al", 0.5677, 0.3293, 0.7678], ["O", 0.053, 0.2198, 0.676], ["Al", 0.584, 0.3975, 0.5663], ["Al", 0.2152, 0.9108, 0.9115], ["O", 0.5547, 0.729, 0.619], ["O", 0.3531, 0.1258, 0.5654], ["O", 0.5625, 0.7458, 0.5325], ["Al", 0.4192, 0.8769, 0.8393], ["O", 0.0256, 0.7615, 0.9557], ["O", 0.4632, 0.8527, 0.6955], ["O", 0.5757, 0.9035, 0.8585], ["O", 0.3074, 0.611, 0.7521], ["Al", 0.0635, 0.6261, 0.643], ["O", 0.3386, 0.6224, 0.5734], ["Al", 0.4363, 0.406, 0.9359], ["Al", 0.4514, 0.7391, 0.574], ["Sc", 0.1923, 0.7344, 0.5492], ["O", 0.2122, 0.0166, 0.9529], ["O", 0.2989, 0.3953, 0.9617], ["Al", 0.6194, 0.3508, 0.8652], ["O", 0.6728, 0.4992, 0.8824], ["Sc", 0.3418, 0.4571, 0.603], ["O", 0.4305, 0.3646, 0.5518], ["O", 0.7836, 0.9469, 0.5247], ["O", 0.3058, 0.9712, 0.8656], ["O", 0.8697, 0.8788, 0.8487], ["Sc", 0.8627, 0.4663, 0.8841], ["O", 0.7758, 0.2987, 0.8655], ["O", 0.7309, 0.8777, 0.659], ["O", 0.5243, 0.5464, 0.4744], ["Sc", 0.6903, 0.109, 0.5331], ["O", 0.7252, 0.7395, 0.9039], ["O", 0.0343, 0.246, 0.9477], ["O", 0.0121, 0.9622, 0.6619], ["Al", 0.7199, 0.9016, 0.8208], ["O", 0.1279, 0.4671, 0.6386], ["Al", 0.4362, 0.9912, 0.5455], ["O", 0.1964, 0.5785, 0.8768], ["O", 0.3893, 0.9166, 0.7828], ["O", 0.7836, 0.739, 0.5787], ["Al", 0.105, 0.6578, 0.9202], ["O", 0.6447, 0.9254, 0.7689], ["O", 0.8692, 0.5292, 0.8234], ["Al", 0.0672, 0.4406, 0.5822], ["O", 0.543, 0.3182, 0.9615], ["O", 0.9096, 0.8026, 0.7216], ["Al", 0.9157, 0.4601, 0.7726], ["O", 0.0236, 0.0362, 0.4837], ["O", 0.9107, 0.2965, 0.7765], ["Sc", 0.8795, 0.2563, 0.709], ["Sc", 0.2997, 0.7207, 0.694], ["Al", 0.8174, 0.2679, 0.5976], ["O", 0.4666, 0.3437, 0.8851], ["O", 0.9541, 0.6524, 0.8873], ["O", 0.8559, 0.0643, 0.7205], ["O", 0.0808, 0.4945, 0.7862], ["O", 0.8697, 0.1357, 0.5707], ["Al", 0.3757, 0.2987, 0.8407], ["Sc", 0.8677, 0.577, 0.5433], ["O", 0.7311, 0.9664, 0.9376], ["O", 0.9112, 0.3995, 0.5832], ["Al", 0.166, 0.3341, 0.6689], ["O", 0.7732, 0.0662, 0.8074], ["O", 0.687, 0.6026, 0.6695], ["Al", 0.8873, 0.6938, 0.8343], ["O", 0.5338, 0.7698, 0.9465], ["Sc", 0.8885, 0.8371, 0.9197], ["Al", 0.5365, 0.5889, 0.6483], ["Al", 0.3419, 0.1277, 0.6225], ["O", 0.8603, 0.3679, 0.4534], ["Al", 0.306, 0.2683, 0.5366], ["Al", 0.6249, 0.618, 0.5057], ["Al", 0.5124, 0.8546, 0.7501], ["O", 0.0415, 0.3848, 0.8681], ["O", 0.7683, 0.2604, 0.6542], ["O", 0.4558, 0.2785, 0.7293], ["Al", 0.8696, 0.9266, 0.6902], ["O", 0.0719, 0.8889, 0.8867], ["O", 0.3161, 0.4463, 0.8181], ["Al", 0.0293, 0.8968, 0.8331], ["O", 0.8706, 0.8829, 0.9873], ["Al", 0.1538, 0.4714, 0.8381], ["Al", 0.1209, 0.0752, 0.6808], ["Al", 0.0996, 0.255, 0.8976], ["Al", 0.1216, 0.8998, 0.6237], ["O", 0.6202, 0.0551, 0.7041], ["Al", 0.7156, 0.0722, 0.7521], ["O", 0.3693, 0.8728, 0.4557], ["O", 0.9764, 0.5305, 0.4958], ["O", 0.382, 0.5827, 0.6643], ["O", 0.2978, 0.2747, 0.6425], ["O", 0.2047, 0.7261, 0.4881], ["Al", 0.6271, 0.8658, 0.9136], ["O", 0.1718, 0.7529, 0.6407], ["O", 0.7381, 0.7322, 0.8123], ["O", 0.8911, 0.8621, 0.4502], ["O", 0.1068, 0.6266, 0.7085], ["O", 0.5033, 0.0294, 0.4949], ["O", 0.5841, 0.9649, 0.5712], ["O", 0.2153, 0.3645, 0.7229], ["O", 0.1828, 0.8469, 0.7304], ["Sc", 0.5908, 0.2167, 0.679], ["O", 0.5605, 0.4902, 0.7845], ["O", 0.2507, 0.2353, 0.8751], ["O", 0.5282, 0.7026, 0.7668], ["Al", 0.1816, 0.5144, 0.7429], ["O", 0.8682, 0.3917, 0.9781], ["O", 0.7609, 0.6894, 0.4879], ["Sc", 0.9545, 0.999, 0.5389], ["O", 0.6908, 0.5569, 0.9674], ["O", 0.3775, 0.3761, 0.4492], ["O", 0.1978, 0.3639, 0.5651], ["O", 0.2485, 0.219, 0.4885], ["O", 0.1375, 0.9894, 0.8034], ["O", 0.7874, 0.5631, 0.749], ["O", 0.2562, 0.7568, 0.9194], ["O", 0.0191, 0.757, 0.8005], ["O", 0.9286, 0.4386, 0.7093], ["Al", 0.2073, 0.104, 0.841], ["O", 0.6329, 0.1124, 0.9887], ["Sc", 0.8859, 0.1969, 0.8297], ["Al", 0.8318, 0.5642, 0.6945], ["O", 0.1268, 0.555, 0.9626], ["Al", 0.746, 0.7263, 0.6336], ["O", 0.457, 0.5644, 0.9179], ["O", 0.3785, 0.8896, 0.9896], ["O", 0.5403, 0.2723, 0.8189], ["O", 0.6892, 0.25, 0.74], ["O", 0.6688, 0.2646, 0.5732], ["Al", 0.6664, 0.6216, 0.78], ["Al", 0.6221, 0.6153, 0.922], ["O", 0.0476, 0.1379, 0.8589], ["O", 0.533, 0.4527, 0.6179], ["O", 0.6832, 0.511, 0.5437], ["O", 0.3497, 0.8619, 0.563], ["Al", 0.34, 0.646, 0.8908], ["O", 0.0771, 0.8829, 0.5706], ["O", 0.3003, 0.1909, 0.7995], ["Al", 0.3045, 0.2369, 0.7445], ["Al", 0.2431, 0.9652, 0.7613], ["Al", 0.0481, 0.7586, 0.7425], ["O", 0.2209, 0.0259, 0.6381], ["O", 0.2311, 0.0953, 0.7246], ["O", 0.9021, 0.6495, 0.6515]]}, "definitions": "The barrier for holes is the channel's valence edge less the insulator's, and that for electrons is the insulator's conduction edge less the channel's. By our own rule, the glass's valence edge passes over one filled level for every 20 anions, which in oxides usually puts it 0.2 to 0.7 eV under the highest, and with nitrogen can put it further. Its conduction edge passes over up to as many empty levels that are spread over fewer than ten atoms.", "run_times": ["r²SCAN and HSE06 on the channel's crystal in our DFT code (8 atoms): 26 s on 16 vCPUs (Intel Xeon).", "melt, quench and vibrations of the glass with PET-MAD, 6 runs (125 atoms): 2,991 to 3,122 s each on 4 vCPUs (AMD EPYC).", "r²SCAN relaxation of the glass in our DFT code, 6 runs (125 atoms): 108 to 453 s each on 16 vCPUs (AMD EPYC, Intel Xeon).", "levels of the glass in our DFT code, once with HSE06 and twice with dielectric-dependent PBE0, 6 runs (125 atoms): 178 to 411 s each on 16 vCPUs (AMD EPYC, Intel Xeon).", "melt and quench of the insulator on the channel with PET-MAD, 10 runs (239 atoms): 717 to 1,702 s each on 16 vCPUs (AMD EPYC, Intel Xeon).", "r²SCAN relaxation of the stack in our DFT code, 10 runs (239 atoms): 84 to 272 s each on 16 vCPUs (AMD EPYC, Intel Xeon)."]}